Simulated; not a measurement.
{"formula": "Sr2MgIr4Ge3", "space_group": "P-4m2", "property": "optical response and colour of a metal", "method": {"name": "r²SCAN", "program": "dft", "known_error": "In our tests on 21 metals, its reflectance near 633 nm missed the measured one by 4 percentage points in the median, but by 19 to 28 in copper, TiN and AuAl₂, and in an earlier test by 38 in VN."}, "notes": ["The spectrum is that of independent particles, without local fields or spin–orbit coupling. The free electrons' damping isn't calculated, but taken as 0.1 eV. The transitions between bands are smeared by 0.1 eV, and their lifetimes, which would smooth peaks and dips, are left out.", "A reflectance is a flat surface's at normal incidence, and the colour is that of its mirror reflection in daylight. They and ε are means over polarisations. The film is free-standing and has that mean ε, and the sunlight is AM1.5G. The sphere is far smaller than the wavelength, and a value for a range is a mean over photon energy. The dip is the lowest clear local minimum from 390 to 750 nm, and its place is only rough.", "The lowest plasmon is taken as the first energy at which ε₁ rises through zero with an ε₂ under 2, or under 5 if that zero is sharp. The strongest peak of energy loss can lie far higher. Over 8 eV ε₁ often grazes zero, so the plasmon can be many eV wide, and another zero could have counted. Its energy hasn't been tested against measurement."], "values": {"unscreened_plasma_energy_of_free_electrons_eV": 3.57, "least_unscreened_plasma_energy_over_polarisations_eV": 3.42, "polarisation_of_plasmon_and_onset": "none, as they are those of the mean ε", "lowest_plasmon_eV": 14.88, "interband_onset_eV": null, "reflectance_percent": {"450 nm": 52, "550 nm": 51, "633 nm": 51, "650 nm": 51}, "permittivity_at_633_nm": {"ε1": 2.3, "ε2": 18}, "dip_in_reflectance": {"wavelength_nm": 510, "reflectance_percent": 49}, "interband_ε2": {"0.5 eV": 50, "0.75 eV": 36, "1 eV": 29, "1.25 eV": 25, "1.5 eV": 21, "2 eV": 18, "3 eV": 11, "5 eV": 5.0}, "colour_CIELAB": {"L*": 77, "a*": 2, "b*": -1, "C*": 2}, "sunlight_absorbed_by_an_opaque_piece_percent": 45, "daylight_through_a_10_nm_film_percent": 26, "width_of_hyperbolic_range_eV": 0.0, "absorption_of_a_small_sphere_in_water_um2_per_um3": {"400 to 700 nm": 17, "700 to 1350 nm": 5.3}, "mean_interband_ε2_from_800_to_2500_nm": 31}, "structure": {"cell": {"a": 4.229, "c": 10.598}, "sites": [["Sr", "2g", 0, 0.5, 0.253], ["Mg", "1a", 0, 0, 0], ["Ir", "1c", 0.5, 0.5, 0.5], ["Ir", "1d", 0, 0, 0.5], ["Ir", "2g", 0, 0.5, 0.8609], ["Ge", "1b", 0.5, 0.5, 0], ["Ge", "2g", 0, 0.5, 0.6233]], "relaxed_in": "r²SCAN", "starting_structure": "a calculated one from the Alexandria database"}, "ground_state": {"method": "r²SCAN", "program": "dft", "energy_above_hull_meV_per_atom": 11, "magnetic_order": "none"}, "notes_on_the_results": {"notes": ["The free electrons' plasma energy is 3.57 eV (3.6 across c and 3.4 along c). The mean ε₁ first rises through zero at 1.11 eV, but with an ε₂ of 26 that is too damped to count as a plasmon. The lowest zero that is sharp, or has little loss, is the plasmon at 14.88 eV.", "Up to 8 eV, the mean ε₂ of the transitions between bands has a local peak of 50 at 0.6 eV. It is already over 1 at 0.3 eV, the lowest energy that is looked at, so no onset is given. A clear window, in which it stays under 1 just above the plasmon, is looked for only where the plasmon lies under 5 eV.", "At 633 nm, by axis, ε is 5.2 + 20i across c and −3.4 + 14i along c. Depending on the polarisation, it reflects 50% across c and 54% along c, a contrast of 4 points.", "The absorption of a small sphere of it in water has no strong, clear peak between 0.5 and 5 eV, but rises to 70 μm² per μm³ by 5 eV. The sphere's plasmon needs ε₁ near −3.5 and a small ε₂.", "From 0.85 eV to 2.53 eV, ε₁ is negative for one polarisation and positive for another, and that is the widest of several such stretches. But to count as hyperbolic it has to be larger in size than ε₂ in both, and no such range is 0.05 eV wide. Within that stretch it comes nearest at 1.32 eV, where ε is 9.4 + 21i across c and −15 + 34i along c."]}, "run_times": {"this_property": ["r²SCAN single point with independent-particle optics (10 atoms, 300 k-points, 75-point k-mesh for the optics, 160 bands, k·p interpolation between the k-points): 94 s on 4 vCPUs (AMD EPYC)."]}}